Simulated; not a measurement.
{"formula": "Li2PbGeSe2S2", "space_group": "C2", "property": "effective masses", "method": {"name": "r²SCAN without spin–orbit coupling or phonons, as the bare bands' conductivity masses, averaged over each edge's carriers at 300 K", "program": "The DFT code and BoltzTraP2 26.3.1", "known_error": "Without spin–orbit coupling, masses in compounds of Tl, Pb, Bi, Po or At can be far off, and in our tests on two lead chalcogenides were about four times the measured ones or more."}, "notes": ["A carrier's mass is the harmonic mean over directions.", "The distance to the next band is the least at one k-point, among the states within 0.1 eV of the edge.", "Spin–orbit coupling on its heavy atoms can change the masses markedly.", "Coordinates of k are in the reciprocal axes of the conventional cell.", "The remaining notes are on the crystal's structure and ground state.", "The gap in r²SCAN is typically 20 to 30% too narrow, by our tests.", "With spin–orbit coupling a gap in r²SCAN is usually too narrow, so it needn't be nearer the real one than the gap without."], "structure": {"cell": {"a": 10.445, "b": 6.706, "c": 6.662, "beta": 128.58}, "sites": [["Li", "4c", 0.2513, 0, 0.2687], ["Pb", "2a", 0, 0.4678, 0], ["Ge", "2b", 0, 0.0199, 0.5], ["Se", "4c", 0.166, 0.8117, 0.8612], ["S", "4c", 0.1523, 0.2091, 0.4482]], "relaxed_in": "r²SCAN", "starting_structure": "a calculated one from the Open Quantum Materials Database"}, "values": {"electron_mass_mₑ": 0.48, "electron_masses_by_direction_mₑ": {"at 4° from the normal to the ab plane": 0.29, "along b": 0.58, "at 4° from a": 0.96}, "electron_density_of_states_mass_mₑ": 1.5, "effective_density_of_conduction_states_at_300_K_per_cm3": 4.5e+19, "conduction_bottom_at": "near k = (0.33, 0.27, 0.27)", "distance_to_the_next_conduction_band_eV": 0.41, "hole_mass_mₑ": 0.68, "hole_masses_by_direction_mₑ": {"at 13° from a": 0.47, "along b": 0.62, "at 13° from the normal to the ab plane": 1.5}, "hole_density_of_states_mass_mₑ": 1.4, "effective_density_of_valence_states_at_300_K_per_cm3": 4.2e+19, "valence_top_at": "zone-boundary point k = (1, 0, −0.5)", "distance_to_the_next_valence_band_eV": 0.24}, "ground_state": {"method": "r²SCAN", "program": "dft", "energy_above_hull_meV_per_atom": 13, "magnetic_order": "none"}, "run_times": {"this_property": ["r²SCAN single point with band energies, 2 runs (8 atoms, 60 k-points): 7 s (bands at 1 k-point) and 21 s (bands at 86 k-points) on 4 vCPUs (Intel Xeon).", "r²SCAN single point with band energies, 4 runs (8 atoms, 60 k-points): from 16 s (bands at 275 k-points) to 25 s (bands at 320 k-points) on 16 vCPUs (Intel Xeon), summing to 80 s.", "BoltzTraP2, band interpolation and Boltzmann transport (8 atoms, 4 bands, 574 irreducible k-points): 9 s on 4 vCPUs (AMD EPYC).", "Together these used 24 vCPU-minutes."]}}